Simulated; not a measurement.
{"formula": "Bi2MgO4", "space_group": "C2/m", "property": "point defect", "of": {"defect": "Pb on Bi's site"}, "method": {"name": "HSE06 supercell at one k-point, with the atoms held where r²SCAN left them after a search in PBEsol, and corrected for its size", "program": "VASP 6.6.1, with our DFT code for the band gap and the permittivities, and pydefect 0.10.1 for the correction", "known_error": "Only two deep acceptors' levels were checked, which were 0.06 and 0.13 eV deeper than measured; it binds localised holes less deeply than our study in r²SCAN, by up to 2 eV in the widest gaps."}, "notes": ["Charges from +1 to −1 were calculated, in a supercell of 56 atoms whose images lie 9.5 Å apart. There, at one mean-value k-point, away from Γ, VASP relaxed eight defect structures with PBEsol, and then, with r²SCAN, the best at each charge that the defect held. A relaxation stops, often at its first step in the second functional, once it is predicted to gain under 4 meV more in the first or 8 meV in the second, and that gain is counted. One that runs out of steps may have up to 50 meV left. The size correction (after Kumagai and Oba) uses a static permittivity of 8 to 42 by axis.", "Spin–orbit coupling is left out, and could move a level in the 6p shell of Pb by half an eV or more, though hardly one in its 6s shell.", "Only the nearest neighbours are listed, so longer bonds may be left out.", "In such a compound of Bi, HSE06's gap may be too wide as well as too narrow, and the levels' depths err with it."], "caution": "Some of these results are doubtful; see the notes after them.", "values": {"host_band_gap_eV": 3.23, "stable_charges": [1, -1], "further_charges_may_be_stable": true, "transition_levels": [{"charges": "+1/-1", "above_valence_band_eV": 0.97, "below_conduction_band_eV": 2.26}]}, "structure": {"cell": {"a": 10.306, "b": 3.365, "c": 6.701, "beta": 115.17}, "sites": [["Bi", "4i", 0.2051, 0, 0.2265], ["Mg", "2c", 0, 0, 0.5], ["O", "4i", 0.1679, 0, 0.8056], ["O", "4i", 0.3779, 0, 0.5502]], "relaxed_in": "r²SCAN", "starting_structure": "a calculated one from the Materials Project"}, "ground_state": {"method": "r²SCAN", "program": "our DFT code", "energy_above_hull_meV_per_atom": 49, "magnetic_order": "none"}, "notes_on_the_results": {"notes": ["VASP then ran HSE06 on four of the defect's structures and on the perfect cell, with the atoms held. Those are the states that were stable in r²SCAN or might become so, and the hybrid hasn't tested any other charge. The valence-band top is the perfect cell's highest level, moved by r²SCAN's step from its k-point to the true top, and the gap of 3.2 eV is HSE06's by our DFT code. These values leave out spin–orbit coupling, which narrows the ground state's gap by 0.08 eV.", "As the Fermi level rises through the gap, the defect's charge goes from +1 to −1. (+1/−1) lies 0.97 eV above the valence-band top and 2.26 eV below the conduction-band bottom. It takes more than one electron at once, but there the charge 0 lies 0.07 eV higher, so near that a negative U isn't shown.", "Counting from the valence-band top, the study from r²SCAN's energies, in the same gap, has (+1/0) unsettled at 0.83 eV; (0/−1) at 1.09 eV. That study's energy at a charge of 0 isn't plain r²SCAN's, whose self-interaction tends to spread a carrier. The trapped hole's energy is taken from its orbital, as calculated in the same structure without that carrier.", "At a charge of −1, it has 6 O at 2.35 to 2.73 Å, where Bi had 6 O at 2.14 to 2.68 Å. At a charge of +1, it has 5 O at 2.14 to 2.29 Å, where Bi had 3 O at 2.14 to 2.20 Å, and lies 0.3 Å off the site.", "With self-interaction taken out, the study in r²SCAN traps a hole 1.09 eV from the valence-band top, at a charge of 0. Methods can differ by half an eV or more on such a carrier, even on one structure.", "The remaining notes are on the crystal's structure and ground state.", "The crystal's relaxation began in space group C2/m with 14 atoms in the primitive cell, and ended within 0.03 Å of a smaller cell in that group.", "Another structure of this formula, one built by analogy with a form of MgSb₂O₄, in space group P4_2/mbc, lies 39 meV per atom below the crystal.", "Without spin–orbit coupling, a wide gap in r²SCAN of an oxide of Bi is typically within about 10% of the measured edge of absorption."]}, "run_times": {"this_property": ["Our DFT code, r²SCAN single point, 2 runs (7 atoms): 7 s (108 k-points) and 19 s (450 k-points) on 4 vCPUs.", "Our DFT code, HSE06 single point with band energies (7 atoms, 108 k-points, bands at 3 k-points): 45 s on 16 vCPUs (Intel Xeon).", "Our DFT code, r²SCAN single point with band energies (7 atoms, 225 k-points, bands at 4 k-points): 9 s on 4 vCPUs (Intel Xeon Platinum 8488C).", "Our DFT code, r²SCAN DFPT Γ-point phonons, permittivity and Born charges with their ground state (7 atoms, 108 k-points, further k-points of its own for the field's response): 13 s on 16 vCPUs (AMD EPYC).", "pydefect, finite-size charge corrections, 16 runs: 2 to 4 s each on 4 vCPUs (AMD EPYC), summing to 39 s.", "Its runs, timed or not, include those on the perfect crystal, and the semilocal search for the defect's structures."]}}